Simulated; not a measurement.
{"formula": "CuIn2PS2", "space_group": "I-4m2", "property": "lattice thermal conductivity", "of": {"temperature_K": 300}, "method": {"name": "the phonons' Boltzmann equation with three-phonon, four-phonon and isotope scattering, and wave-like tunnelling between branches, on forces from r²SCAN", "program": "The DFT code, phono3py 4.13 and FourPhonon 1.3, with our own scripts for the force constants", "known_error": "In our test of r²SCAN near 300 K on 44 crystals that are bonded in three dimensions, it lay typically 13% above single crystals' measured values and 50% above polycrystals', and one in ten was off by a factor of 2."}, "notes": ["The crystal is taken as perfectly ordered, and any mixing of its elements on one kind of site, as in a solid solution, would usually lower the conductivity, and greatly if their masses differ widely.", "The conductivity is a mean over directions, for the perfect lattice as it is at 0 K, whether or not that survives to this temperature.", "The force constants were fitted to the forces in 156 randomly displaced supercells, without the long-range forces of Born charges, for which the crystal's gap in r²SCAN is too narrow.", "The strongest bonds set the cubic forces' share, which says little of a loosely held atom.", "The carriers' medians are weighted by the heat that each mode carries, and that of the free path needn't be the product of the other two. These medians follow whichever modes still carry the heat, so more scattering can raise them.", "Branches are counted from the lowest at each wavevector.", "The phonons' mesh has 1,734 wavevectors, and a listed mode's share of the heat is that of all its equivalent wavevectors together. The modes nearest Γ also stand for the longer waves that the mesh misses, so their shares, and those of the lowest frequencies, depend on the mesh. The four-phonon rates are sampled at random, so the lifetime and share of a mode that is scattered mostly that way can be far off.", "Tunnelling between branches is in the conductivity, and is left out of the shares of the heat and of the medians.", "The grains' walls are taken to scatter every phonon. The values by axis within one grain have the bulk crystal's tunnelling.", "Wavevectors q are in the reciprocal axes of the conventional cell.", "The remaining notes are on the crystal's structure and ground state.", "r²SCAN puts Cu's and Ag's filled d levels too high, so such a compound's gap is typically 0.6 to 1.1 eV too narrow, and can close."], "values": {"conductivity_W_per_m_K": 8.0, "conductivity_by_axis_W_per_m_K": {"a": 8.8, "b": 8.8, "c": 6.6}, "isotopically_pure_conductivity_W_per_m_K": 8.1, "conductivity_in_100_nm_grains_W_per_m_K": 3.6, "conductivity_by_axis_within_one_100_nm_grain_W_per_m_K": {"a": 4.2, "b": 4.2, "c": 2.3}, "frequency_below_which_heat_is_carried_in_100_nm_grains_cm-1": {"50%": 51, "90%": 102}, "percent_of_heat_by_the_lowest_three_branches_in_100_nm_grains": 65, "lattice_thermal_diffusivity_mm2_per_s": 4.8, "isochoric_heat_capacity_MJ_per_m3_K": 1.67, "heat_carriers": {"median_free_path_nm": 170, "median_speed_km_per_s": 2.4, "median_lifetime_ps": 83, "percent_of_heat_capacity_that_carries_half_the_heat": 0.61}, "frequency_below_which_heat_is_carried_cm-1": {"50%": 33, "90%": 81}, "percent_of_heat_by_frequency_cm-1": {"0 to 20": 17, "20 to 30": 23, "30 to 40": 19, "40 to 50": 14, "50 to 60": 8, "60 to 70": 5, "70 to 80": 4, "80 to 90": 3, "90 to 100": 3, "over 100": 5}, "percent_of_heat_by_branch": {"1": 34, "2": 31, "3": 17, "4": 3, "5": 2, "6": 2, "7 to 18": 10}, "modes_that_carry_the_most_heat": [{"branch": 3, "at": "q = (1/17, 0, 0)", "equivalent_wavevectors": 4, "frequency_cm-1": 25, "speed_km_per_s": 5.0, "lifetime_ps": 150, "percent_of_heat": 5.0}, {"branch": 2, "at": "q = (1/17, 0, 0)", "equivalent_wavevectors": 4, "frequency_cm-1": 14, "speed_km_per_s": 2.8, "lifetime_ps": 360, "percent_of_heat": 3.9}, {"branch": 2, "at": "q = (1/17, 0, 1/3)", "equivalent_wavevectors": 8, "frequency_cm-1": 20, "speed_km_per_s": 2.4, "lifetime_ps": 190, "percent_of_heat": 3.3}, {"branch": 2, "at": "q = (2/17, 1/17, 1/3)", "equivalent_wavevectors": 16, "frequency_cm-1": 32, "speed_km_per_s": 2.7, "lifetime_ps": 99, "percent_of_heat": 3.0}, {"branch": 1, "at": "q = (2/17, 1/17, 1/3)", "equivalent_wavevectors": 16, "frequency_cm-1": 26, "speed_km_per_s": 2.2, "lifetime_ps": 130, "percent_of_heat": 2.7}, {"branch": 3, "at": "q = (1/17, 1/17, 0)", "equivalent_wavevectors": 4, "frequency_cm-1": 32, "speed_km_per_s": 4.5, "lifetime_ps": 99, "percent_of_heat": 2.5}, {"branch": 2, "at": "q = (1/17, 1/17, 1/3)", "equivalent_wavevectors": 8, "frequency_cm-1": 27, "speed_km_per_s": 2.7, "lifetime_ps": 120, "percent_of_heat": 2.4}, {"branch": 3, "at": "q = (1/17, 0, 1/3)", "equivalent_wavevectors": 8, "frequency_cm-1": 40, "speed_km_per_s": 4.8, "lifetime_ps": 34, "percent_of_heat": 2.4}], "heat_capacity_weighted_anharmonic_linewidth_percent_of_frequency": 1.9, "cubic_forces_at_classical_thermal_displacements_percent_of_harmonic": 21, "four_phonon_percent_of_heat_carrying_phonons_scattering": 20, "tunnelling_percent_of_conductivity": 1}, "structure": {"cell": {"a": 4.039, "c": 16.707}, "sites": [["Cu", "2a", 0, 0, 0], ["In", "4e", 0, 0, 0.3409], ["P", "2c", 0, 0.5, 0.25], ["S", "4f", 0, 0.5, 0.5699]], "relaxed_in": "r²SCAN", "starting_structure": "a calculated one, made by putting other elements into a structure from the Materials Project or the Crystallography Open Database and relaxing it with the learned potential PET-OMat"}, "ground_state": {"method": "r²SCAN", "program": "dft", "energy_above_hull_meV_per_atom": 16, "magnetic_order": "none"}, "notes_on_the_results": {"notes": ["The conductivity would be 28% higher without four-phonon scattering, and unchanged in the relaxation-time approximation.", "Our own correction for the longest sound waves, which phono3py's mesh samples poorly, gives 13% of the conductivity.", "By the fitted force constants, the lowest optical mode at Γ is 57 cm⁻¹, moving the atoms mostly perpendicular to c, with 55% of its kinetic energy on In and 29% on Cu; and the lowest mode of the waves that double the cell, at the zone-boundary point q = (0, 0, 1), is 44 cm⁻¹, moving the atoms mostly perpendicular to c, with 81% of its kinetic energy on In and 12% on P.", "A separate calculation of its harmonic spectrum, by frozen waves, found no imaginary mode at its own wavevectors."]}, "run_times": {"this_property": ["Drawing of randomly displaced supercells: 1 s on 4 vCPUs (AMD EPYC).", "r²SCAN single point, 156 runs: from 8 s (18 atoms, 45 k-points) to 36 s (30 atoms, 4×4×4 k-mesh) on 16 vCPUs, summing to 41 min.", "r²SCAN single point, 4 runs (18 atoms, 36 k-points): 22 to 23 s each on 4 vCPUs (AMD EPYC), summing to 90 s.", "phono3py and FourPhonon, phonon Boltzmann transport with three-phonon scattering and randomly sampled four-phonon processes, after a fit of force constants to given forces (6 atoms, 1,734 three-phonon q-points): 2.8 min on 16 vCPUs (Intel Xeon).", "Together these used 12 vCPU-hours."]}}